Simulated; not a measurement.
{"formula": "Pb2PaMoO6", "space_group": "C2/m", "property": "electric field gradients and quadrupole couplings", "method": {"name": "r²SCAN+U (U = 2.7 eV on Mo)", "program": "dft", "known_error": "In our tests on 74 crystals, none a known magnet or with a U, 83 quadrupole couplings lay typically 10% from the measured ones, but small ones can be far off, and in four salts with nearly degenerate d orbitals Fe's Mössbauer splittings were mostly 1.6 to 3 times too large."}, "notes": ["The gradients are for atoms at rest. Vzz is the tensor's principal value of largest size. A coupling is the size of eQVzz/h, for the isotope's tabulated quadrupole moment Q (Stone, IAEA, INDC(NDS)-0833, 2021). A site's number counts its element's sites in the structure's order.", "Spin–orbit coupling is left out, which can move the gradients at and beside Pb and Pa. In our tests it moved some heavy elements' by next to nothing, and Bi's in Bi₂Se₃ by over half.", "We haven't compared a gradient at Pb with measurement, so the known error doesn't cover it.", "The gradients are those of the magnetic state, whose order, uneven filling of the orbitals or slight distortion can give a site a gradient or an asymmetry that the structure's symmetry forbids. Where it makes a site's atoms differ, the largest is given. An NQR line leaves out the hyperfine field of that order, which would split it.", "The remaining notes are on the crystal's structure and ground state.", "Few compounds of Pa have been made, so a missing competing phase is likelier than usual.", "The ground state's two gaps alone don't show whether spin–orbit coupling has inverted the bands.", "The gap in r²SCAN+U may be too narrow, but a U on Mo or W can also open a gap in a crystal that is really a metal.", "r²SCAN+U can choose the wrong magnetic order, or give one to a crystal that really has none."], "caution": "Some of these results are doubtful; see the notes after them.", "structure": {"cell": {"a": 10.164, "b": 5.921, "c": 6.115, "beta": 125.61}, "sites": [["Pb", "4i", 0.2454, 0, 0.7087], ["Pa", "2a", 0, 0, 0], ["Mo", "2d", 0, 0.5, 0.5], ["O", "4i", 0.2497, 0, 0.1717], ["O", "8j", 0.0576, 0.2547, 0.3113]], "relaxed_in": "r²SCAN+U (U = 2.7 eV on Mo)", "starting_structure": "a calculated one from the Alexandria database"}, "values": {"sites": {"Pb": {"Vzz_1e21_V_per_m2": -4.19, "asymmetry": 0.53}, "Pa": {"Vzz_1e21_V_per_m2": null}, "Mo": {"Vzz_1e21_V_per_m2": 1.89, "asymmetry": 0.96, "isotope": "95Mo", "quadrupole_coupling_size_MHz": 1.01, "highest_NQR_line_MHz": 0.268}, "O1": {"Vzz_1e21_V_per_m2": 1.5, "asymmetry": 0.79, "Vzz_axis": "towards a neighbouring Mo", "isotope": "17O", "quadrupole_coupling_size_MHz": 0.928, "highest_NQR_line_MHz": 0.254}, "O2": {"Vzz_1e21_V_per_m2": -1.89, "asymmetry": 0.48, "Vzz_axis": "at 77° to its shortest bond (to Mo)", "isotope": "17O", "quadrupole_coupling_size_MHz": 1.17, "highest_NQR_line_MHz": 0.337}}}, "ground_state": {"method": "r²SCAN+U", "program": "dft", "energy_above_hull_meV_per_atom": 39, "magnetic_order": "antiferromagnetic"}, "notes_on_the_results": {"notes": ["In 10²¹ V/m², Vzz comes out as −32.3 (asymmetry 0.39) at Pa. That isn't given as a value, since the f shell may be partly filled, and this calculation can't be relied on for which of its orbitals are filled.", "By Löwdin's projections, O1's p orbital along the axis of Vzz holds 1.59 electrons, and the two across it 1.64 each on average; O2's p orbital along the axis of Vzz holds 1.67 electrons, and the two across it 1.63 each on average. These counts move charge from anions to cations, so they compare only between sites with like neighbours, and to about 0.03 electron. In our tests an imbalance of under 0.2 electron followed the gradient poorly.", "Where the asymmetry is near 1, Vzz's sign and axis say little."]}, "run_times": {"this_property": ["r²SCAN+U single point with electric field gradients (20 atoms, 150 k-points, spin-polarised): 74 s on 16 vCPUs (Intel Xeon).", "r²SCAN+U single point (20 atoms, 150 k-points, spin-polarised): 50 s on 16 vCPUs (AMD EPYC).", "Together these used 33 vCPU-minutes."]}}